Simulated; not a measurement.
{"formula": "Tb4GaSbS9", "space_group": "Aea2", "property": "relaxed structure and ground state", "method": {"name": "SCAN", "program": "VASP 6.6.1", "in_general": "The crystal is relaxed with density functional theory in VASP, a plane-wave PAW code, using SCAN, a meta-GGA functional, with spin. DFT starts from a learned potential's guess (PET-MAD or PET-OMat) where that lies near the starting structure, and from the starting structure too where the guess goes far. A few collinear magnetic orders are tried wherever a moment survives, and the relaxation keeps the starting symmetry unless such an order lowers it. All this is at 0 K, for perfectly ordered crystals, without zero-point energy, spin–orbit coupling, a Hubbard U or long-range dispersion forces. VASP gives the energies, forces and stresses, and our own optimiser moves the atoms and the cell, with the stress corrected for the finite cutoff.", "caveats": ["Holding 4f in the core can leave false steps in formation energy against La and Lu, which keep it in the valence. We haven't measured them in SCAN. A frozen 4f shell overstates the lanthanides' contraction. In our r²SCAN tests against measured cells, insulators' volumes were typically 2% too large with Pr or Nd and 1 to 2% too small with Dy to Tm, against 0.5% too large with Y, La or Lu.", "Our PAW files hold the 4f electrons of Tb in the core, as those of a trivalent ion, so its 4f moments and levels are left out unless a method treats that shell by name."]}, "notes": ["Tb is calculated as trivalent, with its 4f electrons held in the core, so their moment and levels are left out.", "Holding 4f in the core can leave false steps in formation energy against La and Lu, which keep it in the valence. We haven't measured them in SCAN. A frozen 4f shell overstates the lanthanides' contraction. In our r²SCAN tests against measured cells, insulators' volumes were typically 2% too large with Pr or Nd and 1 to 2% too small with Dy to Tm, against 0.5% too large with Y, La or Lu."], "values": {"volume_Å3_per_atom": 21.94, "density_g_per_cm3": 5.63, "formation_energy_eV_per_atom": -1.779, "band_gap_eV": 2.57, "least_direct_gap_eV": 2.62, "magnetic_order_without_4f_moments": "none"}, "structure": {"cell": {"a": 13.498, "b": 13.841, "c": 14.093}, "sites": [["Tb", "8b", 0.0995, 0.1717, 0], ["Tb", "8b", 0.1041, 0.1098, 0.4522], ["Tb", "8b", 0.1861, 0.1661, 0.7188], ["Tb", "8b", 0.1883, 0.3906, 0.4919], ["Ga", "8b", 0.0905, 0.3951, 0.2276], ["Sb", "8b", 0.1139, 0.4198, 0.7628], ["S", "4a", 0, 0, 0.0074], ["S", "4a", 0, 0, 0.6346], ["S", "8b", 0.0135, 0.1933, 0.8196], ["S", "8b", 0.0695, 0.2541, 0.5747], ["S", "8b", 0.0819, 0.0944, 0.2556], ["S", "8b", 0.0993, 0.4095, 0.9363], ["S", "8b", 0.1887, 0.301, 0.1325], ["S", "8b", 0.197, 0.487, 0.316], ["S", "8b", 0.2445, 0.2325, 0.3869], ["S", "8b", 0.2468, 0.0581, 0.0708]], "relaxed_in": "SCAN", "starting_structure": "a measured one from the Crystallography Open Database", "before_relaxation": {"space_group": "Aea2", "cell": {"a": 13.53, "b": 13.85, "c": 14.05}, "sites": [["Tb", "8b", 0.1008, 0.1716, 0], ["Tb", "8b", 0.1036, 0.1113, 0.4472], ["Tb", "8b", 0.1824, 0.1658, 0.7167], ["Tb", "8b", 0.1864, 0.3908, 0.4897], ["Ga", "8b", 0.0919, 0.3949, 0.2266], ["Sb", "8b", 0.1129, 0.4203, 0.7594], ["S", "4a", 0, 0, 0.0079], ["S", "4a", 0, 0, 0.6345], ["S", "8b", 0.0088, 0.1957, 0.8211], ["S", "8b", 0.0681, 0.2531, 0.5738], ["S", "8b", 0.0814, 0.0941, 0.2491], ["S", "8b", 0.0994, 0.4105, 0.9327], ["S", "8b", 0.1901, 0.3014, 0.1312], ["S", "8b", 0.1971, 0.4887, 0.3149], ["S", "8b", 0.2458, 0.2342, 0.3837], ["S", "8b", 0.2489, 0.0573, 0.0688]]}}, "measured": ["Measured at an unlisted temperature: a = 13.530 Å, b = 13.850 Å and c = 14.050 Å (Chen et al., Journal of the American Chemical Society, 2011; COD 4105842). The relaxed volume is the same. In the measured cell, the relaxed fractional coordinates put every atom within 0.09 Å of its measured place."], "notes_on_the_results": {"notes": ["Relaxed Tb₄GaSbS₉: space group Aea2, 60 atoms in the primitive cell, 21.94 Å³ per atom, 5.63 g/cm³", "Neighbours: Tb1 has 7 S (6 at 2.71 to 2.85 and 1 at 3.41 Å) [2 more S at 3.76 to 3.87 Å]. Tb2 has 7 S (6 at 2.68 to 2.80 and 1 at 3.30 Å) [2 more S at 3.67 to 3.71 Å]. Tb3 has 8 S (6 at 2.71 to 2.84 and 2 at 3.33 to 3.61 Å). Tb4 has 7 S at 2.69 to 2.98 Å [1 more S at 3.83 Å]. Ga has 4 S (1 at 2.27, 2 at 2.29 and 1 at 2.31 Å) [GaS₄ tetrahedron, angles 106 to 113°]. Sb has 4 S (2 at 2.46, 1 at 2.65 and 1 at 2.82 Å) [SbS₄, all to one side, with angles of 80 to 160°]. S1 has 4 Tb (2 at 2.73 and 2 at 2.97 Å). S2 has 2 Ga at 2.31 Å (111° apart) and 4 Tb (2 at 3.30 and 2 at 3.61 Å). S3 has 1 Ga at 2.27 Å and 2 Tb at 2.75 and 2.81 Å. S4 and S9 have 4 Tb at 2.68 to 2.84 Å. S5 has 2 Sb at 2.46 and 2.65 Å and 2 Tb at 2.80 and 3.33 Å. S6 has 1 Sb at 2.46 Å and 4 Tb (3 at 2.77 to 2.98 and 1 at 3.41 Å). S7 has 1 Ga at 2.29 Å and 3 Tb (1 at 2.80, 1 at 2.85 and 1 at 2.87 Å). S8 has 1 Ga at 2.29 Å, 1 Sb at 2.82 Å and 2 Tb at 2.82 and 2.84 Å. S10 has 4 Tb (1 at 2.69, 1 at 2.71 and 2 at 2.72 Å). The shortest Tb–Sb distance is 3.70 Å, Sb–Sb 3.79 Å, Ga–Ga 3.79 Å, Tb–Ga 3.83 Å and Tb–Tb 3.98 Å.", "Formation energy: −1.779 eV per atom, from hcp Tb (space group P6_3/mmc, with weak ferromagnetic 5d moments in SCAN), α-Ga (space group Cmce), rhombohedral Sb (space group R-3m) and orthorhombic S₈ (space group Fddd).", "Magnetism: no moments survive from a start with parallel spins. Tb's 4f moment is left out, since its 4f electrons are held in the core.", "Band gap (SCAN): 2.57 eV, indirect, from a point near k = (0.33, 0, 0) to the zone-boundary point k = (0, 0, 1). The least direct gap is 2.62 eV, at a point near k = (0.33, 0, 0). Here k is in the reciprocal axes of the conventional cell."]}, "run_times": {"this_calculation": ["The learned potential PET-OMat, first guess at the structure, which DFT may not use (60 atoms): 9 s on 4 vCPUs (AMD EPYC).", "VASP, SCAN single point, 2 runs (60 atoms): 57 min (3×3×3 k-mesh) and 2.6 h (4 k-points, spin-polarised, light settings) on 16 vCPUs (AMD EPYC).", "The learned potential PET-OMat, finite-difference Hessian to precondition DFT's relaxation (60 atoms): 21 s on 4 vCPUs (Intel Xeon).", "VASP, SCAN relaxation (60 atoms, 4 k-points, 4 steps): 49 min on 32 vCPUs (AMD EPYC).", "VASP, SCAN single point with band energies (60 atoms, 8 k-points, bands at 89 k-points): 2.5 h on 32 vCPUs (AMD EPYC).", "Together these used 162 vCPU-hours."]}}